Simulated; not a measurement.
{"formula": "AgCu2MnSe4", "space_group": "I-42m", "property": "phonon spectrum", "method": {"name": "harmonic phonons by finite displacements in r²SCAN", "program": "The DFT code for the forces and phonopy 4.13 for the dynamical matrices, with our own scripts for the force constants, their interpolation and the sums", "known_error": "In our tests on crystals that r²SCAN makes magnetic metals, the highest optical frequency at Γ, without any longitudinal shift, was typically 4% from the measured one and at worst 19% (12 crystals), but it gave a stable ferromagnet (hcp Co) a large imaginary mode in two programs. Those tests had phonopy's usual interpolation, and not this one, which hasn't been tested against measurement. It's least sure for the softest sound waves, which it can make too stiff or too soft, and so for the displacements, above all in layers, chains or molecules."}, "notes": ["The force constants are from frozen waves at 4 distinct wavevectors, on a superlattice that is at least 11 Å across. The softest waves were calculated again with more k-points.", "The electrons are smeared by 0.15 eV, which weakens any anomaly that comes from the Fermi surface.", "The sums over the modes are given whether or not the crystal survives to each temperature, and leave out anharmonicity, thermal expansion, the electrons' part and the spins' part.", "The forces are those of its calculated ferrimagnetic order at 0 K.", "The k-points can move a metal's low modes far: in our tests a denser mesh raised one by half in one metal, and made a large imaginary one real in another.", "An instability that the Fermi surface causes between the calculated wavevectors could be missed, as could a weak one to a uniform strain.", "The Debye temperature is that of a Debye spectrum with the same mean frequency, and can lie far from the usual one, which rests on the sound waves.", "Wavevectors q are in the reciprocal axes of the conventional cell.", "The remaining notes are on the crystal's structure and ground state.", "Without a U, r²SCAN can turn an insulating sulfide or selenide with moments into a metal, as r²SCAN did GaV₄S₈ in our tests, though most such metals had no gap in HSE06 either.", "r²SCAN can give a metal moments that are too large, or that the real one lacks, and can choose the wrong order."], "structure": {"cell": {"a": 5.647, "c": 11.184}, "sites": [["Ag", "2a", 0, 0, 0], ["Cu", "4d", 0, 0.5, 0.25], ["Mn", "2b", 0, 0, 0.5], ["Se", "8i", 0.2331, 0.2331, 0.3651]], "relaxed_in": "r²SCAN", "starting_structure": "a calculated one from the Alexandria database"}, "values": {"has_imaginary_modes": false, "highest_frequency_cm-1": 265, "optical_frequencies_at_gamma_cm-1": [41, 41, 45, 61, 69, 69, 142, 142, 142, 150, 161, 169, 175, 184, 184, 196, 205, 205, 248, 248, 264], "frequencies_at_zone_boundary_cm-1": {"q = (1/2, 0, 1/2)": [29, 34, 38, 50, 55, 61, 63, 65, 103, 113, 135, 137, 150, 157, 160, 173, 174, 197, 199, 204, 204, 247, 248, 261], "q = (0, 0, 1)": [30, 30, 47, 47, 50, 52, 63, 63, 96, 106, 144, 144, 151, 152, 171, 174, 185, 185, 195, 202, 202, 247, 247, 263], "q = (1/2, 1/2, 0)": [32, 33, 42, 43, 44, 47, 55, 71, 118, 121, 121, 135, 156, 161, 162, 181, 191, 192, 195, 204, 206, 244, 245, 265]}, "dispersion_cm-1": {"(ζ, 0, 0)": {"ζ = 0": [0, 0, 0, 41, 41, 45, 61, 69, 69, 142, 142, 142, 150, 161, 169, 175, 184, 184, 196, 205, 205, 248, 248, 264], "ζ = 1/4*": [21, 24, 37, 45, 50, 54, 60, 67, 69, 134, 136, 147, 148, 159, 166, 170, 179, 191, 201, 204, 204, 247, 248, 262], "ζ = 1/2*": [33, 34, 36, 48, 54, 63, 64, 65, 98, 124, 124, 143, 150, 157, 159, 173, 175, 197, 200, 201, 205, 247, 247, 261], "ζ = 3/4*": [32, 34, 43, 48, 51, 55, 60, 66, 108, 112, 132, 142, 151, 154, 163, 172, 179, 193, 198, 201, 204, 247, 247, 262], "ζ = 1": [30, 30, 47, 47, 50, 52, 63, 63, 96, 106, 144, 144, 151, 152, 171, 174, 185, 185, 195, 202, 202, 247, 247, 263]}, "(ζ, ζ, 0)": {"ζ = 0": [0, 0, 0, 41, 41, 45, 61, 69, 69, 142, 142, 142, 150, 161, 169, 175, 184, 184, 196, 205, 205, 248, 248, 264], "ζ = 1/8*": [11, 16, 36, 39, 46, 49, 60, 68, 69, 137, 138, 147, 148, 160, 169, 169, 185, 186, 199, 204, 204, 248, 248, 263], "ζ = 1/4*": [23, 29, 37, 44, 52, 59, 64, 69, 76, 129, 133, 142, 151, 160, 163, 171, 187, 189, 201, 204, 204, 247, 247, 263], "ζ = 3/8*": [31, 34, 38, 44, 49, 53, 56, 70, 103, 121, 132, 135, 156, 160, 162, 177, 190, 193, 196, 204, 206, 245, 246, 264], "ζ = 1/2": [32, 33, 42, 43, 44, 47, 55, 71, 118, 121, 121, 135, 156, 161, 162, 181, 191, 192, 195, 204, 206, 244, 245, 265]}, "(0, 0, ζ)": {"ζ = 0": [0, 0, 0, 41, 41, 45, 61, 69, 69, 142, 142, 142, 150, 161, 169, 175, 184, 184, 196, 205, 205, 248, 248, 264], "ζ = 1/4*": [11, 11, 25, 42, 42, 46, 60, 68, 68, 142, 142, 143, 147, 160, 169, 175, 184, 184, 196, 204, 204, 248, 248, 264], "ζ = 1/2*": [21, 21, 43, 43, 46, 49, 61, 67, 67, 137, 143, 143, 145, 157, 170, 174, 184, 184, 195, 203, 203, 247, 247, 263], "ζ = 3/4*": [28, 28, 45, 45, 51, 51, 64, 64, 78, 122, 143, 143, 148, 154, 170, 174, 184, 184, 195, 202, 202, 247, 247, 263], "ζ = 1": [30, 30, 47, 47, 50, 52, 63, 63, 96, 106, 144, 144, 151, 152, 171, 174, 185, 185, 195, 202, 202, 247, 247, 263]}}, "density_of_states": {"bin_width_cm-1": 20, "percent_of_modes": [1, 10, 15, 8, 1, 3, 9, 11, 9, 10, 10, 0, 8, 4]}, "mean_frequency_cm-1": 135, "mean_frequency_by_element_cm-1": {"Ag": 81, "Cu": 133, "Mn": 188, "Se": 137}, "debye_temperature_of_the_mean_frequency_K": 260, "widest_gap_cm-1": 38, "branch_groups": [{"branches": 21, "range_cm-1": [0, 206], "kinetic_energy_percent": {"Se": 52, "Cu": 29, "Ag": 14}}, {"branches": 2, "range_cm-1": [244, 248], "kinetic_energy_percent": {"Mn": 59, "Se": 41}}, {"branches": 1, "range_cm-1": [261, 265], "kinetic_energy_percent": {"Mn": 67, "Se": 33}}], "zero_point_energy_meV_per_atom": 25.2, "vibrational_free_energy_meV_per_atom": {"50 K": 24, "100 K": 17, "200 K": -9, "298 K": -47, "600 K": -205, "1000 K": -475}, "vibrational_entropy_J_per_K_mol_atoms": {"50 K": 7.8, "100 K": 17.6, "200 K": 31.9, "298 K": 41.2, "600 K": 58.2, "1000 K": 70.9}, "isochoric_heat_capacity_J_per_K_mol_atoms": {"50 K": 10.3, "100 K": 17.8, "200 K": 22.6, "298 K": 23.8, "600 K": 24.7, "1000 K": 24.8}, "isochoric_specific_heat_at_298_K_J_per_g_K": 0.315, "mean_on_site_force_constant_N_per_m": {"Ag": 58, "Cu": 82, "Mn": 138, "Se": 109}, "rms_displacement_along_one_axis_at_298_K_Å": {"Ag": 0.185, "Cu": 0.159, "Mn": 0.139, "Se": 0.145}, "rms_displacement_along_one_axis_at_0_K_Å": {"Ag": 0.055, "Cu": 0.055, "Mn": 0.051, "Se": 0.049}, "rms_displacement_by_axis_at_298_K_Å": {"Ag": {"c": 0.171, "perpendicular to c": 0.191}, "Cu": {"c": 0.18, "perpendicular to c": 0.147}, "Mn": {"c": 0.129, "perpendicular to c": 0.143}, "Se": {"c": 0.151, "perpendicular to c": 0.143}}}, "ground_state": {"method": "r²SCAN", "program": "dft", "energy_above_hull_meV_per_atom": 78, "magnetic_order": "ferrimagnetic"}, "notes_on_the_results": {"notes": ["For the interpolation, each force constant is shared among its pair's periodic images, with weights that fall as the seventh power of their distance, and the shares are then adjusted to meet Born and Huang's conditions of rotational invariance and zero stress. That leaves the modes at the superlattice's own wavevectors as they were calculated.", "The zone's boundary is listed only where a wave doubles the cell. The softest mode there has 45% of its kinetic energy on Se, 25% on Ag and 21% on Cu.", "The dispersion's lines are in the reciprocal axes of the conventional cell, and run from Γ up to the wave that doubles the primitive cell. A point with * is interpolated, which is least sure for the lowest branches, and can make a real mode imaginary, or an imaginary one real."]}, "run_times": {"this_property": ["r²SCAN single point (8 atoms, 600 k-points, spin-polarised): 65 s on 4 vCPUs (AMD EPYC).", "r²SCAN single point, 47 runs (spin-polarised): from 38 s (8 atoms, 1,600 k-points) to 6.6 min (16 atoms, 800 k-points) on 16 vCPUs, summing to 2.3 h.", "phonopy, phonon spectrum and thermal properties from given force constants (8 atoms): 2 s on 4 vCPUs (AMD EPYC).", "phonopy, phonon spectrum and thermal properties from given force constants (8 atoms): 1 s on 1 vCPU (Intel Xeon).", "phonopy, phonon density of states from given force constants (8 atoms): 1 s on 1 vCPU (Intel Xeon).", "phonopy, phonon dispersion from given force constants (8 atoms): 1 s on 1 vCPU (Intel Xeon).", "Together these used 38 vCPU-hours."]}}